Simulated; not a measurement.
{"formula": "La2Pd4GaAl3", "space_group": "P-4m2", "property": "orbital make-up of the electronic states", "method": {"name": "r²SCAN, with Löwdin's projections of the states", "program": "our DFT code", "known_error": "In our tests on 61 crystals, our DFT code and VASP agreed within 0.05 eV on a centre and 1 point on a share nine times in ten, but another choice of orbitals often changes a share by 10 to 60% of itself, and typically moves a centre by 0.1 eV, or by 0.3 for an early metal's d and 0.7 for a metal's p."}, "notes": ["Our DFT code projects the states on free atoms' orbitals, made orthogonal by Löwdin's method, and our own script averages over energy, so counts and shares are approximate.", "A shell's centre is the mean energy of the middle 80% of its filled states, over all its element's atoms, and its marks are the means around their 10% and 90% points. Its count includes its share of the bonds, so a formally empty shell has one too.", "Energies are from the Fermi level, and states are counted down to −12 eV, or −17 for La 5d, Ga 4s, Ga 4p and Al 3p. A shell may have gaps between its marks, so its centre is a mean and needn't be a level. Weight in a distant band can pull a mark far out, and the centre too.", "Densities of states are of both spins, and are converged to about 5%, except beside narrow peaks and in dips. Those at the Fermi level are averaged over about 0.1 eV, so beside a steep edge they take in its tail.", "The rest of the states lies in shells that aren't named, such as most elements' outer s, or in no orbital, as between the atoms. Most metals' empty p shells aren't projected on, so their neighbours' counts and shares take in part of that weight.", "The d shell of La is wide enough to take in part of the neighbours' states, so its weight in the filled states and at the Fermi level can be too high.", "The f shell of La is empty in the free atom, so its count is mixed in from other states, and its weight in the filled states and at the Fermi level depends much on the projection."], "values": {"filled_shells": {"La 5d": {"electrons_per_atom": 2.0, "centre_eV": -2.37, "lower_mark_eV": -6.0, "upper_mark_eV": -0.2}, "La 4f": {"electrons_per_atom": 0.2, "centre_eV": -1.93, "lower_mark_eV": -4.7, "upper_mark_eV": -0.2}, "Pd 4d": {"electrons_per_atom": 9.3, "centre_eV": -3.6, "lower_mark_eV": -4.8, "upper_mark_eV": -2.5}, "Ga 4s": {"electrons_per_atom": 1.2, "centre_eV": -6.45, "lower_mark_eV": -8.2, "upper_mark_eV": -1.7}, "Ga 4p": {"electrons_per_atom": 2.1, "centre_eV": -2.68, "lower_mark_eV": -5.9, "upper_mark_eV": -0.3}, "Al 3p": {"electrons_per_atom": 2.0, "centre_eV": -2.62, "lower_mark_eV": -5.4, "upper_mark_eV": -0.3}}, "states_at_the_fermi_level_per_eV_per_atom": 0.68, "mean_states_per_eV_per_atom_in_ranges_from_the_fermi_level": {"−1.5 to 0 eV": 0.5, "−0.3 to 0 eV": 0.62, "0 to 0.3 eV": 0.66, "0 to 1.5 eV": 0.51}, "shares_at_the_fermi_level_percent": {"Al 3p": 34, "La 5d": 30, "Pd 4d": 13, "Ga 4p": 10, "La 4f": 3, "the rest": 10}, "states_at_the_fermi_level_per_eV_per_atom_of_its_element": {"La 5d": 1.02, "La 4f": 0.09, "Pd 4d": 0.22, "Ga 4s": 0.032, "Ga 4p": 0.67, "Al 3p": 0.77}}, "structure": {"cell": {"a": 4.437, "c": 10.005}, "sites": [["La", "2g", 0, 0.5, 0.25], ["Pd", "1a", 0, 0, 0], ["Pd", "1b", 0.5, 0.5, 0], ["Pd", "2g", 0, 0.5, 0.6303], ["Ga", "1c", 0.5, 0.5, 0.5], ["Al", "1d", 0, 0, 0.5], ["Al", "2g", 0, 0.5, 0.8805]], "relaxed_in": "r²SCAN", "starting_structure": "a calculated one from the Materials Project"}, "ground_state": {"method": "r²SCAN", "program": "our DFT code", "energy_above_hull_meV_per_atom": 15, "magnetic_order": "none"}, "notes_on_the_results": {"notes": ["Within 1.5 eV of the Fermi level the density of states, per eV and atom and averaged over about 0.1 eV, is highest (0.69) at −0.50 eV. It stays above half of that from −1.13 to +1.33 eV. Within 1.5 eV of the Fermi level it is lowest (0.29) at the lower end of that range."]}, "run_times": {"this_property": ["Our DFT code, r²SCAN single point with density of states (10 atoms, 256 k-points, 1,575-point k-mesh for the density of states): 35 s on 16 vCPUs (AMD EPYC)."]}}